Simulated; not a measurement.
{"material": "monolayer ZrS₃ on TaSe₂", "family": "contacts to monolayer semiconductors", "design": {"channel": "ZrS3", "contact": "TaSe2", "face": null}, "system": "monolayer ZrS₃ on TaSe₂", "channel": "ZrS₃", "contact": "TaSe₂", "contact_structure": "2H", "contact_face": "(0001)", "method": "One unstrained sheet on a slab of the contact, relaxed in r²SCAN+rVV10 by our DFT code, with 0.1 eV of Gaussian smearing, from a structure that the learned potential PET-MAD had chosen and relaxed. The free sheet's HSE06 band edges, with spin–orbit shifts from r²SCAN in VASP, are placed by the electrostatic potential at the sheet's innermost atoms. The values are the cells' weighted mean.", "check_against_measurements": {"summary": "Against published spectra of 18 monolayers on clean conductors (such as those of Bruix et al.), hole barriers were 0.20 eV off (root mean square, and 0.64 at worst), and the change from one channel to another 0.13 eV off, while three monolayer transistors' electron barriers (Xing et al. and Liu et al.) were 0.16 to 0.63 eV under the calculated ones. The change from one contact to another is much less sure: in those spectra it was 0.23 eV off, no better than predicting no change (0.20), and in devices, mostly of thicker flakes that were calculated as one sheet, it was 0.34 eV off against 0.42, a gain that rests on one laboratory's series, with only 5 of 14 large calculated changes measured at half their size or more. One more measured contact gave no result, as its relaxation didn't settle. A later comparison, with one spectrum each of MoSSe, WSSe, PtTe₂, phosphorene, arsenene and PbI₂ (such as that of Sakano et al.), was worse: their hole barriers were 0.38 eV off (0.73 for phosphorene), and a change of channel 0.41 eV, against 0.73 for predicting none. Beyond those, only the dichalcogenides of Mo and W, PtSe₂, InSe and GaSe were compared. The other properties, the metallic compounds and most of the other contacts weren't.", "properties": {"electron barrier": {"bar": "missed, with an error of 0.23 eV in a change of contact in spectra, against 0.20 for predicting no change, though it met the bar in devices and, over all the spectra, for a change of channel", "least_change_taken_as_resolved": "0.45 eV"}, "hole barrier": {"bar": "missed, with an error of 0.23 eV in a change of contact in spectra, against 0.20 for predicting no change, though it met the bar in devices and, over all the spectra, for a change of channel", "least_change_taken_as_resolved": "0.45 eV"}}, "failed": {"a barrier's change between two contacts, against spectra": "an error in a change of 0.23 eV, against a bar of 0.40 and 0.20 for predicting no change, though it beat that against devices"}}, "limits": "This is an ideal, clean and static contact to an undoped sheet, unlike a metal that is evaporated straight onto one. The free sheet's edges are moved rigidly, which leaves out the contact's screening of the gap and the mixing of their states. Barriers read from transistors can be far lower. Only pure Fe, Co and Ni have spin, and no charge density wave is looked for, though a contact's free top layer can relax into one. The sheet can shift one thin slab's work function by up to about 0.3 eV.", "definitions": "The electron barrier is the sheet's conduction edge less the Fermi level, and the hole barrier the Fermi level less its valence edge. The spacing is between the two facing planes of atoms. The work of separation parts the two without letting either relax.", "free_sheet": {"structure": "ZrSe₃ type", "lattice_A": [3.635, 5.155], "ionisation_energy_eV": 6.634, "electron_affinity_eV": 4.61}, "values": {"electron_barrier_eV": 0.92, "hole_barrier_eV": 1.104, "work_function_of_slab_underside_eV": 5.593, "vacuum_level_change_on_adding_sheet_eV": -0.068, "rigid_work_of_separation_J_per_m2": 0.279, "spacing_between_outer_planes_A": 3.379}, "cells": [{"contact_thickness": "2 layers", "contact_strains": [0.0269, -0.0354], "area_A2": 112.42, "weight": 0.511, "values": {"electron_barrier_eV": 0.908, "hole_barrier_eV": 1.116, "work_function_of_slab_underside_eV": 5.57, "vacuum_level_change_on_adding_sheet_eV": -0.056, "rigid_work_of_separation_J_per_m2": 0.28, "spacing_between_outer_planes_A": 3.384}, "largest_force_eV_per_A": 0.013, "structure_from_learned_potential": {"cell_A": [[7.269, 5.155, 0.0], [-7.269, 10.31, 0.0], [0.0, 0.0, 33.343]], "symbols": ["Zr", "Zr", "S", "S", "S", "S", "S", "S", "Zr", "Zr", "S", "S", "S", "S", "S", "S", "Zr", "Zr", "S", "S", "S", "S", "S", "S", "Zr", "Zr", "S", "S", "S", "S", "S", "S", "Zr", "Zr", "S", "S", "S", "S", "S", "S", "Zr", "Zr", "S", "S", "S", "S", "S", "S", "Se", "Se", "Se", "Se", "Se", "Se", "Se", "Se", "Se", "Se", "Se", "Ta", "Ta", "Ta", "Ta", "Ta", "Ta", "Ta", "Ta", "Ta", "Ta", "Ta", "Se", "Se", "Se", "Se", "Se", "Se", "Se", "Se", "Se", "Se", "Se", "Se", "Se", "Se", "Se", "Se", "Se", "Se", "Se", "Se", "Se", "Se", "Ta", "Ta", "Ta", "Ta", "Ta", "Ta", "Ta", "Ta", "Ta", "Ta", "Ta", "Se", "Se", "Se", "Se", "Se", "Se", "Se", "Se", "Se", "Se", "Se"], "positions_A": [[-4.532, 11.076, 24.767], [-2.722, 13.658, 21.986], [-4.529, 12.636, 20.384], [-2.717, 12.106, 26.343], [-4.546, 14.7, 20.412], [-2.715, 15.199, 26.338], [-4.534, 13.654, 23.848], [-2.713, 16.234, 22.894], [-4.531, 16.233, 24.764], [-2.71, 18.81, 21.983], [-4.524, 17.792, 20.39], [-2.716, 17.263, 26.34], [-4.525, 19.856, 20.423], [-2.712, 20.353, 26.339], [-4.527, 18.81, 23.845], [-2.71, 21.389, 22.895], [-0.895, 5.924, 24.765], [0.923, 8.503, 21.983], [-0.892, 7.479, 20.393], [0.92, 6.954, 26.34], [-0.895, 9.545, 20.417], [0.922, 10.043, 26.34], [-0.895, 8.5, 23.845], [0.921, 11.079, 22.899], [-0.897, 11.077, 24.768], [0.915, 13.658, 21.988], [-0.9, 12.62, 20.418], [0.919, 12.106, 26.342], [-0.916, 14.684, 20.405], [0.919, 15.197, 26.34], [-0.9, 13.655, 23.849], [0.922, 16.233, 22.893], [-0.897, 16.232, 24.765], [0.919, 18.81, 21.981], [-0.889, 17.774, 20.396], [0.918, 17.261, 26.342], [-0.898, 19.838, 20.398], [0.922, 20.354, 26.339], [-0.893, 18.81, 23.846], [0.922, 21.389, 22.892], [2.74, 11.078, 24.766], [4.555, 13.659, 21.982], [2.736, 12.614, 20.421], [4.555, 12.107, 26.341], [2.726, 14.68, 20.396], [4.554, 15.197, 26.341], [2.739, 13.655, 23.846], [4.553, 16.233, 22.896], [0.144, -0.086, 16.891], [0.791, 3.196, 16.912], [-1.873, 5.556, 16.891], [-4.499, 7.89, 16.848], [4.104, 4.128, 16.903], [1.435, 6.484, 16.904], [-1.205, 8.83, 16.851], [-3.822, 11.158, 16.874], [4.746, 7.418, 16.91], [2.09, 9.774, 16.868], [-0.523, 12.096, 16.858], [1.475, 1.34, 15.227], [2.133, 4.613, 15.247], [-0.511, 6.947, 15.216], [-3.159, 9.307, 15.184], [5.44, 5.551, 15.241], [2.792, 7.89, 15.234], [0.145, 10.236, 15.184], [-2.492, 12.587, 15.211], [-1.172, 3.677, 15.246], [-3.817, 6.012, 15.201], [0.804, 13.527, 15.196], [0.119, -0.061, 13.557], [0.786, 3.21, 13.576], [-1.849, 5.529, 13.556], [-4.505, 7.882, 13.532], [4.087, 4.153, 13.569], [1.457, 6.472, 13.568], [-1.195, 8.81, 13.532], [-3.847, 11.182, 13.543], [4.757, 7.418, 13.578], [2.114, 9.745, 13.541], [-0.542, 12.11, 13.532], [-0.661, 1.874, 10.331], [0.0, 5.155, 10.331], [-2.643, 7.498, 10.331], [-5.287, 9.841, 10.331], [3.304, 6.092, 10.331], [0.661, 8.435, 10.331], [-1.982, 10.778, 10.331], [2.643, 2.812, 10.331], [3.965, 9.372, 10.331], [1.322, 11.716, 10.331], [-1.322, 14.058, 10.331], [1.322, 1.406, 8.673], [1.982, 4.686, 8.673], [-0.661, 7.029, 8.673], [-3.304, 9.372, 8.673], [5.287, 5.623, 8.673], [2.643, 7.966, 8.673], [0.0, 10.31, 8.673], [-2.643, 12.653, 8.673], [-1.322, 3.749, 8.673], [-3.965, 6.092, 8.673], [0.661, 13.59, 8.673], [-0.661, 1.874, 7.0], [0.0, 5.155, 7.0], [-2.643, 7.498, 7.0], [-5.287, 9.841, 7.0], [3.304, 6.092, 7.0], [0.661, 8.435, 7.0], [-1.982, 10.778, 7.0], [2.643, 2.812, 7.0], [3.965, 9.372, 7.0], [1.322, 11.716, 7.0], [-1.322, 14.058, 7.0]]}, "structure_after_dft": {"cell_A": [[7.269, 5.155, 0.0], [-7.269, 10.31, 0.0], [0.0, 0.0, 33.343]], "symbols": ["Zr", "Zr", "S", "S", "S", "S", "S", "S", "Zr", "Zr", "S", "S", "S", "S", "S", "S", "Zr", "Zr", "S", "S", "S", "S", "S", "S", "Zr", "Zr", "S", "S", "S", "S", "S", "S", "Zr", "Zr", "S", "S", "S", "S", "S", "S", "Zr", "Zr", "S", "S", "S", "S", "S", "S", "Se", "Se", "Se", "Se", "Se", "Se", "Se", "Se", "Se", "Se", "Se", "Ta", "Ta", "Ta", "Ta", "Ta", "Ta", "Ta", "Ta", "Ta", "Ta", "Ta", "Se", "Se", "Se", "Se", "Se", "Se", "Se", "Se", "Se", "Se", "Se", "Se", "Se", "Se", "Se", "Se", "Se", "Se", "Se", "Se", "Se", "Se", "Ta", "Ta", "Ta", "Ta", "Ta", "Ta", "Ta", "Ta", "Ta", "Ta", "Ta", "Se", "Se", "Se", "Se", "Se", "Se", "Se", "Se", "Se", "Se", "Se"], "positions_A": [[-4.534, 11.081, 24.636], [-2.725, 13.664, 21.876], [-4.533, 12.641, 20.284], [-2.716, 12.117, 26.204], [-4.548, 14.711, 20.313], [-2.717, 15.203, 26.203], [-4.539, 13.659, 23.742], [-2.716, 16.238, 22.766], [-4.534, 16.239, 24.634], [-2.708, 18.81, 21.869], [-4.525, 17.789, 20.288], [-2.716, 17.273, 26.203], [-4.515, 19.859, 20.322], [-2.715, 20.358, 26.203], [-4.529, 18.814, 23.738], [-2.711, 21.393, 22.762], [-0.898, 5.93, 24.633], [0.926, 8.504, 21.869], [-0.897, 7.484, 20.28], [0.919, 6.966, 26.203], [-0.885, 9.555, 20.317], [0.92, 10.047, 26.201], [-0.898, 8.505, 23.735], [0.92, 11.083, 22.768], [-0.9, 11.082, 24.633], [0.916, 13.664, 21.872], [-0.91, 12.612, 20.34], [0.919, 12.118, 26.202], [-0.915, 14.682, 20.29], [0.917, 15.201, 26.204], [-0.901, 13.662, 23.741], [0.919, 16.237, 22.763], [-0.898, 16.237, 24.635], [0.916, 18.813, 21.868], [-0.889, 17.769, 20.297], [0.918, 17.272, 26.205], [-0.895, 19.839, 20.286], [0.919, 20.359, 26.204], [-0.896, 18.816, 23.74], [0.918, 21.393, 22.762], [2.738, 11.083, 24.632], [4.554, 13.662, 21.864], [2.729, 12.612, 20.319], [4.554, 12.119, 26.203], [2.733, 14.682, 20.276], [4.554, 15.201, 26.203], [2.738, 13.661, 23.737], [4.547, 16.237, 22.765], [0.119, 0.066, 16.905], [0.769, 3.334, 16.967], [-1.905, 5.696, 16.919], [-4.545, 8.059, 16.843], [4.051, 4.237, 16.956], [1.394, 6.598, 16.989], [-1.232, 8.926, 16.922], [-3.852, 11.294, 16.899], [4.718, 7.56, 16.891], [2.065, 9.915, 16.874], [-0.552, 12.202, 16.918], [1.452, 1.527, 15.262], [2.098, 4.781, 15.277], [-0.49, 7.111, 15.244], [-3.116, 9.485, 15.213], [5.368, 5.602, 15.275], [2.671, 7.953, 15.264], [0.07, 10.315, 15.219], [-2.459, 12.717, 15.239], [-1.15, 3.855, 15.281], [-3.833, 6.164, 15.232], [0.685, 13.639, 15.226], [0.098, 0.088, 13.609], [0.762, 3.346, 13.593], [-1.879, 5.667, 13.595], [-4.546, 8.046, 13.598], [4.037, 4.263, 13.584], [1.418, 6.585, 13.547], [-1.218, 8.909, 13.528], [-3.877, 11.316, 13.581], [4.73, 7.558, 13.669], [2.088, 9.889, 13.602], [-0.567, 12.212, 13.537], [-0.661, 1.874, 10.475], [0.0, 5.155, 10.475], [-2.643, 7.498, 10.475], [-5.287, 9.841, 10.475], [3.304, 6.092, 10.475], [0.661, 8.435, 10.475], [-1.982, 10.778, 10.475], [2.643, 2.812, 10.475], [3.965, 9.372, 10.475], [1.322, 11.716, 10.475], [-1.322, 14.058, 10.475], [1.322, 1.406, 8.813], [1.982, 4.686, 8.813], [-0.661, 7.029, 8.813], [-3.304, 9.372, 8.813], [5.287, 5.623, 8.813], [2.643, 7.966, 8.813], [0.0, 10.31, 8.813], [-2.643, 12.653, 8.813], [-1.322, 3.749, 8.813], [-3.965, 6.092, 8.813], [0.661, 13.59, 8.813], [-0.661, 1.874, 7.142], [0.0, 5.155, 7.142], [-2.643, 7.498, 7.142], [-5.287, 9.841, 7.142], [3.304, 6.092, 7.142], [0.661, 8.435, 7.142], [-1.982, 10.778, 7.142], [2.643, 2.812, 7.142], [3.965, 9.372, 7.142], [1.322, 11.716, 7.142], [-1.322, 14.058, 7.142]]}}, {"contact_thickness": "2 layers", "contact_strains": [0.0133, -0.0044], "area_A2": 187.36, "weight": 0.489, "values": {"electron_barrier_eV": 0.933, "hole_barrier_eV": 1.091, "work_function_of_slab_underside_eV": 5.618, "vacuum_level_change_on_adding_sheet_eV": -0.08, "rigid_work_of_separation_J_per_m2": 0.277, "spacing_between_outer_planes_A": 3.373}, "largest_force_eV_per_A": 0.02, "structure_from_learned_potential": {"cell_A": [[0.0, 10.31, 0.0], [-18.173, 0.0, 0.0], [0.0, 0.0, 33.285]], "symbols": ["Zr", "Zr", "S", "S", "S", "S", "S", "S", "Zr", "Zr", "S", "S", "S", "S", "S", "S", "Zr", "Zr", "S", "S", "S", "S", "S", "S", "Zr", "Zr", "S", "S", "S", "S", "S", "S", "Zr", "Zr", "S", "S", "S", "S", "S", "S", "Zr", "Zr", "S", "S", "S", "S", "S", "S", "Zr", "Zr", "S", "S", "S", "S", "S", "S", "Zr", "Zr", "S", "S", "S", "S", "S", "S", "Zr", "Zr", "S", "S", "S", "S", "S", "S", "Zr", "Zr", "S", "S", "S", "S", "S", "S", "Se", "Se", "Se", "Se", "Se", "Se", "Se", "Se", "Se", "Se", "Se", "Se", "Se", "Se", "Se", "Se", "Se", "Se", "Ta", "Ta", "Ta", "Ta", "Ta", "Ta", "Ta", "Ta", "Ta", "Ta", "Ta", "Ta", "Ta", "Ta", "Ta", "Ta", "Ta", "Ta", "Se", "Se", "Se", "Se", "Se", "Se", "Se", "Se", "Se", "Se", "Se", "Se", "Se", "Se", "Se", "Se", "Se", "Se", "Se", "Se", "Se", "Se", "Se", "Se", "Se", "Se", "Se", "Se", "Se", "Se", "Se", "Se", "Se", "Se", "Se", "Se", "Ta", "Ta", "Ta", "Ta", "Ta", "Ta", "Ta", "Ta", "Ta", "Ta", "Ta", "Ta", "Ta", "Ta", "Ta", "Ta", "Ta", "Ta", "Se", "Se", "Se", "Se", "Se", "Se", "Se", "Se", "Se", "Se", "Se", "Se", "Se", "Se", "Se", "Se", "Se", "Se"], "positions_A": [[-32.352, 10.312, 24.706], [-30.535, 12.893, 21.925], [-32.338, 11.853, 20.346], [-30.538, 11.342, 26.283], [-32.357, 13.917, 20.337], [-30.536, 14.433, 26.284], [-32.351, 12.889, 23.786], [-30.534, 15.468, 22.835], [-32.352, 15.467, 24.708], [-30.535, 18.043, 21.924], [-32.349, 17.022, 20.329], [-30.538, 16.497, 26.285], [-32.347, 19.086, 20.354], [-30.536, 19.588, 26.282], [-32.351, 18.044, 23.786], [-30.533, 20.622, 22.837], [-28.718, 10.312, 24.708], [-26.906, 12.888, 21.924], [-28.723, 11.859, 20.34], [-26.903, 11.342, 26.285], [-28.719, 13.922, 20.341], [-26.9, 14.433, 26.282], [-28.718, 12.89, 23.789], [-26.903, 15.468, 22.837], [-28.719, 15.467, 24.709], [-26.906, 18.048, 21.925], [-28.71, 17.016, 20.335], [-26.902, 16.497, 26.283], [-28.73, 19.079, 20.347], [-26.901, 19.588, 26.284], [-28.718, 18.044, 23.789], [-26.9, 20.622, 22.835], [-25.084, 10.312, 24.708], [-23.272, 12.892, 21.922], [-25.084, 11.869, 20.325], [-23.267, 11.342, 26.281], [-25.102, 13.933, 20.358], [-23.266, 14.433, 26.28], [-25.084, 12.888, 23.786], [-23.265, 15.467, 22.834], [-25.084, 15.467, 24.706], [-23.272, 18.043, 21.922], [-25.094, 17.005, 20.352], [-23.268, 16.497, 26.282], [-25.093, 19.068, 20.333], [-23.265, 19.588, 26.28], [-25.084, 18.044, 23.787], [-23.271, 20.622, 22.834], [-21.449, 10.312, 24.703], [-19.633, 12.891, 21.92], [-21.452, 11.846, 20.358], [-19.634, 11.342, 26.28], [-21.46, 13.911, 20.331], [-19.63, 14.433, 26.279], [-21.449, 12.89, 23.783], [-19.633, 15.468, 22.833], [-21.449, 15.467, 24.706], [-19.633, 18.045, 21.92], [-21.451, 17.026, 20.323], [-19.632, 16.497, 26.28], [-21.461, 19.091, 20.364], [-19.632, 19.588, 26.278], [-21.449, 18.043, 23.783], [-19.628, 20.622, 22.833], [-17.813, 10.312, 24.705], [-15.994, 12.889, 21.921], [-17.809, 11.87, 20.324], [-15.998, 11.342, 26.282], [-17.814, 13.936, 20.362], [-15.998, 14.433, 26.279], [-17.812, 12.889, 23.783], [-15.991, 15.468, 22.834], [-17.813, 15.467, 24.703], [-15.994, 18.047, 21.922], [-17.806, 17.002, 20.356], [-16.0, 16.497, 26.281], [-17.818, 19.068, 20.333], [-15.997, 19.588, 26.281], [-17.812, 18.044, 23.783], [-15.996, 20.622, 22.834], [-15.129, 8.527, 16.83], [-15.122, 5.089, 16.835], [-12.089, 6.807, 16.899], [-9.017, 8.528, 16.906], [-15.129, 1.651, 16.83], [-12.09, 3.373, 16.899], [-9.016, 5.091, 16.916], [-5.957, 6.81, 16.844], [-2.939, 8.527, 16.777], [-12.085, -0.065, 16.908], [-9.017, 1.654, 16.906], [-5.957, 3.373, 16.845], [-2.94, 5.092, 16.781], [0.047, 6.808, 16.769], [-5.96, -0.063, 16.851], [-2.94, 1.654, 16.776], [0.047, 3.374, 16.77], [0.051, -0.062, 16.773], [-14.076, 6.81, 15.202], [-14.077, 3.367, 15.202], [-11.037, 5.091, 15.265], [-8.013, 6.806, 15.245], [-14.066, -0.065, 15.205], [-11.046, 1.654, 15.264], [-8.011, 3.376, 15.245], [-4.984, 5.092, 15.168], [-1.956, 6.808, 15.109], [-11.045, 8.527, 15.264], [-8.01, -0.063, 15.245], [-4.985, 1.652, 15.168], [-1.958, 3.374, 15.11], [-17.093, 5.09, 15.129], [-4.984, 8.532, 15.168], [-1.954, -0.065, 15.11], [-17.1, 1.656, 15.126], [-17.102, 8.525, 15.127], [-15.052, 8.528, 13.524], [-15.05, 5.089, 13.524], [-12.031, 6.808, 13.593], [-9.036, 8.528, 13.6], [-15.051, 1.649, 13.523], [-12.031, 3.375, 13.593], [-9.035, 5.092, 13.598], [-6.031, 6.812, 13.541], [-2.995, 8.527, 13.474], [-12.03, -0.063, 13.591], [-9.036, 1.657, 13.601], [-6.031, 3.374, 13.54], [-2.995, 5.09, 13.475], [0.068, 6.806, 13.468], [-6.032, -0.062, 13.539], [-2.994, 1.653, 13.475], [0.067, 3.373, 13.468], [0.067, -0.065, 13.469], [-13.125, 8.591, 10.307], [-13.125, 5.155, 10.307], [-10.096, 6.873, 10.307], [-7.067, 8.591, 10.307], [-13.125, 1.718, 10.307], [-10.096, 3.436, 10.307], [-7.067, 5.155, 10.307], [-4.038, 6.873, 10.307], [-1.01, 8.591, 10.307], [-10.096, 0.0, 10.307], [-7.067, 1.718, 10.307], [-4.038, 3.436, 10.307], [-1.01, 5.155, 10.307], [-16.154, 6.873, 10.307], [-4.038, 0.0, 10.307], [-1.01, 1.718, 10.307], [-16.154, 3.436, 10.307], [-16.154, 0.0, 10.307], [-14.135, 6.873, 8.662], [-14.135, 3.436, 8.662], [-11.106, 5.155, 8.662], [-8.077, 6.873, 8.662], [-14.135, 0.0, 8.662], [-11.106, 1.718, 8.662], [-8.077, 3.436, 8.662], [-5.048, 5.155, 8.662], [-2.019, 6.873, 8.662], [-11.106, 8.591, 8.662], [-8.077, 0.0, 8.662], [-5.048, 1.718, 8.662], [-2.019, 3.436, 8.662], [-17.164, 5.155, 8.662], [-5.048, 8.591, 8.662], [-2.019, 0.0, 8.662], [-17.164, 1.718, 8.662], [-17.164, 8.591, 8.662], [-13.125, 8.591, 7.0], [-13.125, 5.155, 7.0], [-10.096, 6.873, 7.0], [-7.067, 8.591, 7.0], [-13.125, 1.718, 7.0], [-10.096, 3.436, 7.0], [-7.067, 5.155, 7.0], [-4.038, 6.873, 7.0], [-1.01, 8.591, 7.0], [-10.096, 0.0, 7.0], [-7.067, 1.718, 7.0], [-4.038, 3.436, 7.0], [-1.01, 5.155, 7.0], [-16.154, 6.873, 7.0], [-4.038, 0.0, 7.0], [-1.01, 1.718, 7.0], [-16.154, 3.436, 7.0], [-16.154, 0.0, 7.0]]}, "structure_after_dft": {"cell_A": [[0.0, 10.31, 0.0], [-18.173, 0.0, 0.0], [0.0, 0.0, 33.285]], "symbols": ["Zr", "Zr", "S", "S", "S", "S", "S", "S", "Zr", "Zr", "S", "S", "S", "S", "S", "S", "Zr", "Zr", "S", "S", "S", "S", "S", "S", "Zr", "Zr", "S", "S", "S", "S", "S", "S", "Zr", "Zr", "S", "S", "S", "S", "S", "S", "Zr", "Zr", "S", "S", "S", "S", "S", "S", "Zr", "Zr", "S", "S", "S", "S", "S", "S", "Zr", "Zr", "S", "S", "S", "S", "S", "S", "Zr", "Zr", "S", "S", "S", "S", "S", "S", "Zr", "Zr", "S", "S", "S", "S", "S", "S", "Se", "Se", "Se", "Se", "Se", "Se", "Se", "Se", "Se", "Se", "Se", "Se", "Se", "Se", "Se", "Se", "Se", "Se", "Ta", "Ta", "Ta", "Ta", "Ta", "Ta", "Ta", "Ta", "Ta", "Ta", "Ta", "Ta", "Ta", "Ta", "Ta", "Ta", "Ta", "Ta", "Se", "Se", "Se", "Se", "Se", "Se", "Se", "Se", "Se", "Se", "Se", "Se", "Se", "Se", "Se", "Se", "Se", "Se", "Se", "Se", "Se", "Se", "Se", "Se", "Se", "Se", "Se", "Se", "Se", "Se", "Se", "Se", "Se", "Se", "Se", "Se", "Ta", "Ta", "Ta", "Ta", "Ta", "Ta", "Ta", "Ta", "Ta", "Ta", "Ta", "Ta", "Ta", "Ta", "Ta", "Ta", "Ta", "Ta", "Se", "Se", "Se", "Se", "Se", "Se", "Se", "Se", "Se", "Se", "Se", "Se", "Se", "Se", "Se", "Se", "Se", "Se"], "positions_A": [[-32.355, 10.317, 24.58], [-30.534, 12.9, 21.817], [-32.337, 11.849, 20.264], [-30.54, 11.353, 26.152], [-32.356, 13.919, 20.23], [-30.539, 14.437, 26.154], [-32.354, 12.896, 23.686], [-30.537, 15.472, 22.712], [-32.355, 15.472, 24.583], [-30.535, 18.044, 21.822], [-32.354, 17.027, 20.232], [-30.539, 16.507, 26.154], [-32.337, 19.097, 20.268], [-30.54, 19.592, 26.152], [-32.356, 18.048, 23.687], [-30.535, 20.627, 22.716], [-28.721, 10.318, 24.584], [-26.909, 12.891, 21.818], [-28.73, 11.858, 20.246], [-26.904, 11.353, 26.154], [-28.712, 13.928, 20.24], [-26.902, 14.437, 26.152], [-28.721, 12.895, 23.689], [-26.908, 15.473, 22.715], [-28.721, 15.472, 24.585], [-26.906, 18.055, 21.82], [-28.709, 17.017, 20.245], [-26.902, 16.508, 26.152], [-28.732, 19.087, 20.252], [-26.904, 19.592, 26.154], [-28.72, 18.05, 23.691], [-26.903, 20.628, 22.712], [-25.087, 10.318, 24.584], [-23.276, 12.898, 21.818], [-25.088, 11.875, 20.228], [-23.266, 11.352, 26.148], [-25.103, 13.945, 20.27], [-23.27, 14.438, 26.149], [-25.089, 12.894, 23.688], [-23.267, 15.473, 22.71], [-25.087, 15.473, 24.579], [-23.273, 18.049, 21.814], [-25.102, 17.001, 20.269], [-23.27, 16.508, 26.149], [-25.089, 19.071, 20.224], [-23.266, 19.592, 26.148], [-25.087, 18.052, 23.686], [-23.277, 20.627, 22.711], [-21.452, 10.317, 24.574], [-19.634, 12.895, 21.816], [-21.461, 11.838, 20.286], [-19.637, 11.352, 26.146], [-21.456, 13.907, 20.22], [-19.632, 14.437, 26.146], [-21.452, 12.898, 23.683], [-19.64, 15.472, 22.707], [-21.452, 15.473, 24.581], [-19.634, 18.05, 21.81], [-21.457, 17.031, 20.22], [-19.632, 16.508, 26.146], [-21.459, 19.101, 20.27], [-19.637, 19.591, 26.146], [-21.452, 18.048, 23.68], [-19.629, 20.626, 22.708], [-17.816, 10.317, 24.581], [-15.994, 12.891, 21.815], [-17.817, 11.879, 20.219], [-15.999, 11.352, 26.15], [-17.808, 13.948, 20.279], [-16.003, 14.437, 26.148], [-17.816, 12.892, 23.683], [-15.992, 15.472, 22.71], [-17.817, 15.472, 24.574], [-15.996, 18.052, 21.814], [-17.809, 16.997, 20.271], [-16.003, 16.507, 26.148], [-17.814, 19.067, 20.218], [-15.999, 19.591, 26.149], [-17.817, 18.052, 23.681], [-16.001, 20.627, 22.709], [-15.144, 8.586, 16.912], [-15.131, 5.189, 16.888], [-12.113, 6.881, 16.972], [-9.08, 8.586, 16.943], [-15.134, 1.679, 16.882], [-12.116, 3.431, 16.885], [-9.033, 5.156, 16.889], [-5.966, 6.835, 16.881], [-2.98, 8.585, 16.761], [-12.109, -0.011, 16.977], [-9.034, 1.716, 16.885], [-5.971, 3.431, 16.911], [-2.974, 5.149, 16.856], [0.023, 6.87, 16.763], [-5.966, 0.034, 16.886], [-2.976, 1.722, 16.852], [-0.023, 3.431, 16.829], [0.026, 0.002, 16.768], [-14.06, 6.935, 15.239], [-14.223, 3.435, 15.236], [-11.105, 5.227, 15.292], [-7.974, 6.974, 15.258], [-14.057, -0.069, 15.244], [-11.106, 1.64, 15.287], [-7.951, 3.436, 15.259], [-4.964, 5.088, 15.191], [-2.02, 6.796, 15.139], [-11.131, 8.589, 15.28], [-7.975, -0.106, 15.264], [-4.966, 1.779, 15.186], [-2.046, 3.435, 15.146], [-17.068, 5.048, 15.174], [-5.128, 8.59, 15.191], [-2.018, 0.07, 15.146], [-17.07, 1.821, 15.167], [-17.046, 8.59, 15.163], [-15.067, 8.59, 13.522], [-15.065, 5.19, 13.555], [-12.067, 6.873, 13.58], [-9.102, 8.59, 13.604], [-15.061, 1.676, 13.555], [-12.07, 3.435, 13.672], [-9.057, 5.158, 13.667], [-6.032, 6.832, 13.552], [-3.02, 8.589, 13.553], [-12.068, -0.007, 13.58], [-9.056, 1.711, 13.667], [-6.041, 3.435, 13.521], [-3.019, 5.144, 13.465], [0.05, 6.864, 13.552], [-6.035, 0.035, 13.552], [-3.016, 1.722, 13.467], [0.0, 3.436, 13.495], [0.047, 0.004, 13.552], [-13.125, 8.591, 10.452], [-13.125, 5.155, 10.452], [-10.096, 6.873, 10.452], [-7.067, 8.591, 10.452], [-13.125, 1.718, 10.452], [-10.096, 3.436, 10.452], [-7.067, 5.155, 10.452], [-4.038, 6.873, 10.452], [-1.01, 8.591, 10.452], [-10.096, 0.0, 10.452], [-7.067, 1.718, 10.452], [-4.038, 3.436, 10.452], [-1.01, 5.155, 10.452], [-16.154, 6.873, 10.452], [-4.038, 0.0, 10.452], [-1.01, 1.718, 10.452], [-16.154, 3.436, 10.452], [-16.154, 0.0, 10.452], [-14.135, 6.873, 8.802], [-14.135, 3.436, 8.802], [-11.106, 5.155, 8.802], [-8.077, 6.873, 8.802], [-14.135, 0.0, 8.802], [-11.106, 1.718, 8.802], [-8.077, 3.436, 8.802], [-5.048, 5.155, 8.802], [-2.019, 6.873, 8.802], [-11.106, 8.591, 8.802], [-8.077, 0.0, 8.802], [-5.048, 1.718, 8.802], [-2.019, 3.436, 8.802], [-17.164, 5.155, 8.802], [-5.048, 8.591, 8.802], [-2.019, 0.0, 8.802], [-17.164, 1.718, 8.802], [-17.164, 8.591, 8.802], [-13.125, 8.591, 7.142], [-13.125, 5.155, 7.142], [-10.096, 6.873, 7.142], [-7.067, 8.591, 7.142], [-13.125, 1.718, 7.142], [-10.096, 3.436, 7.142], [-7.067, 5.155, 7.142], [-4.038, 6.873, 7.142], [-1.01, 8.591, 7.142], [-10.096, 0.0, 7.142], [-7.067, 1.718, 7.142], [-4.038, 3.436, 7.142], [-1.01, 5.155, 7.142], [-16.154, 6.873, 7.142], [-4.038, 0.0, 7.142], [-1.01, 1.718, 7.142], [-16.154, 3.436, 7.142], [-16.154, 0.0, 7.142]]}}], "notes_on_the_results": {"notes": ["in the first cell, the contact's top layer has distorted, by up to 0.12 Å, as in a charge density wave that fits this cell or by the sheet's pull, while the slab's bottom was held flat, so the barriers and the step in the vacuum level include any change that this makes in the contact", "in the second cell, the contact's top layer has distorted, by up to 0.13 Å, as in a charge density wave that fits this cell or by the sheet's pull, while the slab's bottom was held flat, so the barriers and the step in the vacuum level include any change that this makes in the contact"]}, "run_times": ["starting structure from the learned potential PET-MAD, 2 runs (114 to 188 atoms): 41 to 67 s each on 16 vCPUs (AMD EPYC).", "r²SCAN+rVV10 relaxation in our DFT code, 3 runs (114 to 188 atoms): 2,460 to 5,719 s each on 60 vCPUs (AMD EPYC, Intel Xeon).", "r²SCAN+rVV10 single point in our DFT code, 2 runs (114 to 188 atoms): 107 to 286 s each on 60 vCPUs (AMD EPYC).", "r²SCAN+rVV10 single points on the whole and its two parts in our DFT code (114 atoms): 215 s on 60 vCPUs (AMD EPYC).", "r²SCAN+rVV10 single points on the whole and its two parts in our DFT code (188 atoms): 969 s on 60 vCPUs (Intel Xeon)."]}